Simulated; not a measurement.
{"formula": "LaCuH4", "space_group": "P2_1/m", "property": "optical response and colour of a metal", "method": {"name": "r²SCAN", "program": "dft", "known_error": "In our tests on 21 metals, its reflectance near 633 nm missed the measured one by 4 percentage points in the median, but by 19 to 28 in copper, TiN and AuAl₂, and in an earlier test by 38 in VN."}, "notes": ["The spectrum is that of independent particles, without local fields or spin–orbit coupling. The free electrons' damping isn't calculated, but taken as 0.1 eV. The transitions between bands are smeared by 0.1 eV, and their lifetimes, which would smooth peaks and dips, are left out.", "A reflectance is a flat surface's at normal incidence, and the colour is that of its mirror reflection in daylight. They and ε are means over polarisations. The film is free-standing and has that mean ε, and the sunlight is AM1.5G. The sphere is far smaller than the wavelength, and a value for a range is a mean over photon energy.", "r²SCAN misplaces the f levels of La, so the transitions from or to them are unreliable."], "values": {"unscreened_plasma_energy_of_free_electrons_eV": null, "polarisation_of_plasmon_and_onset": "none, as they are those of the mean ε", "lowest_plasmon_eV": null, "interband_onset_eV": null, "reflectance_percent": {"450 nm": 29, "550 nm": 38, "633 nm": 41, "650 nm": 41}, "permittivity_at_633_nm": {"ε1": 3.8, "ε2": 12}, "interband_ε2": {"0.5 eV": 4.6, "0.75 eV": 4.4, "1 eV": 8.3, "1.25 eV": 14, "1.5 eV": 16, "2 eV": 12, "3 eV": 6.4, "5 eV": 3.6}, "colour_CIELAB": {"L*": 68, "a*": 0, "b*": 11, "C*": 11}, "sunlight_absorbed_by_an_opaque_piece_percent": 62, "daylight_through_a_10_nm_film_percent": 42, "width_of_hyperbolic_range_eV": 0.0, "absorption_of_a_small_sphere_in_water_um2_per_um3": {"400 to 700 nm": 20, "700 to 1350 nm": 4.9}, "mean_interband_ε2_from_800_to_2500_nm": 9.5}, "structure": {"cell": {"a": 3.987, "b": 4.978, "c": 6.337, "beta": 107.2}, "sites": [["La", "2e", 0.3599, 0.25, 0.7317], ["Cu", "2e", 0.1466, 0.25, 0.1856], ["H", "2a", 0, 0, 0], ["H", "2e", 0.5605, 0.25, 0.1683], ["H", "4f", 0.1906, 0.0043, 0.3828]], "relaxed_in": "r²SCAN", "starting_structure": "a calculated one from the Alexandria database"}, "ground_state": {"method": "r²SCAN", "program": "dft", "energy_above_hull_meV_per_atom": 11, "magnetic_order": "none"}, "notes_on_the_results": {"notes": ["In this method it is a semimetal, whose few free carriers depend on how the Fermi level is smeared. Their plasma energy comes out about 1.1 eV (1.3 nearly perpendicular to the ab plane, 1.1 along b and 0.7 at 4° from a), which is too rough to count as a value, and the plasmon gets none either.", "Up to 8 eV, the mean ε₂ of the transitions between bands has local peaks of 16 at 1.4 eV and 6.3 at 7.1 eV. It is already over 1 at 0.3 eV, the lowest energy that is looked at, so no onset is given.", "At 633 nm, depending on the polarisation, the reflectance runs from 37 to 44%, a contrast of 6 points by the unrounded values.", "Between 0.5 and 5 eV, a small sphere of it in water absorbs with its most prominent peak at 3.79 eV, where its cross-section for each volume is 43 μm² per μm³ and ε is 0.53 + 5.0i for the polarisation that absorbs most. The sphere's plasmon needs ε₁ near −3.5 and a small ε₂.", "From 7.81 eV to 8 eV, the highest that is looked at, ε₁ is negative for one polarisation and positive for another, and that is the widest of several such stretches. But to count as hyperbolic it has to be larger in size than ε₂ in both, and no such range is 0.05 eV wide. Within that stretch it comes nearest at 7.96 eV, where ε is −0.19 + 4.4i at 5° from a and 2.3 + 4.5i nearly perpendicular to the ab plane."]}, "run_times": {"this_property": ["r²SCAN single point with independent-particle optics (12 atoms, 480 k-points, 240-point k-mesh for the optics, 100 bands, k·p interpolation between the k-points): 25 s on 16 vCPUs (Intel Xeon)."]}}